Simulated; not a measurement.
{"formula": "Na3BiO4", "space_group": "P2/c", "property": "electronic permittivity and Born charges", "method": {"name": "HSE06 perturbation theory, with the ions held, on the structure from r²SCAN", "program": "dft", "known_error": "In our tests of HSE06 on 19 crystals without moments, the electronic permittivity was typically 2% from the measured one, and at worst 35% too low."}, "notes": ["The indices and the reflectance, at normal incidence, hold well below the gap and above the vibrations, and the polarisability is by Clausius and Mossotti's relation. A single permittivity is a mean over directions, and the single index and the reflectance follow from the mean electronic permittivity. The principal indices are listed lowest first, and the birefringence is their spread.", "Tensors have x along a and y in the plane of a and b, and a Born tensor is that of the atom at its site's listed position, with a row for each direction of the field. An element's sites are numbered in the structure's order.", "The structure's stability wasn't tested in HSE06.", "The values leave out spin–orbit coupling.", "The remaining notes are on the crystal's structure and ground state.", "The gap in r²SCAN is typically 20 to 30% too narrow, by our tests."], "caution": "The crystal's structure or ground state is in some doubt; see the notes after the results.", "structure": {"cell": {"a": 5.839, "b": 6.676, "c": 5.652, "beta": 109.81}, "sites": [["Na", "2e", 0, 0.1023, 0.25], ["Na", "2e", 0, 0.6292, 0.25], ["Na", "2f", 0.5, 0.8816, 0.25], ["Bi", "2f", 0.5, 0.363, 0.25], ["O", "4g", 0.2646, 0.1538, 0.0315], ["O", "4g", 0.2913, 0.3989, 0.5012]], "relaxed_in": "r²SCAN", "starting_structure": "a measured one from the Crystallography Open Database"}, "values": {"electronic_permittivity": 3.41, "refractive_index": 1.85, "principal_refractive_indices": [1.745, 1.846, 1.947], "birefringence": 0.202, "reflectance_below_the_gap": 0.089, "electronic_polarisability_Å3_per_formula_unit": 11.0, "electronic_permittivity_tensor": [[3.07, 0, -0.14], [0, 3.41, 0], [-0.14, 0, 3.76]], "born_charges_e": [{"site": "Na1", "mean": 1.25, "tensor": [[1.31, 0, 0.15], [0, 1.37, 0], [0.27, 0, 1.05]]}, {"site": "Na2", "mean": 1.06, "tensor": [[1.39, 0, 0.12], [0, 0.7, 0], [0.08, 0, 1.09]]}, {"site": "Na3", "mean": 1.0, "tensor": [[0.7, 0, -0.15], [0, 1.31, 0], [-0.22, 0, 0.98]]}, {"site": "Bi", "mean": 4.04, "tensor": [[3.15, 0, -0.69], [0, 3.84, 0], [-0.79, 0, 5.14]]}, {"site": "O1", "mean": -1.76, "tensor": [[-1.57, -0.33, -0.22], [-0.27, -1.97, -0.33], [-0.1, -0.2, -1.72]]}, {"site": "O2", "mean": -1.92, "tensor": [[-1.71, 0.1, 0.5], [0.08, -1.64, -0.5], [0.43, -0.63, -2.41]]}]}, "ground_state": {"method": "r²SCAN", "program": "dft", "energy_above_hull_meV_per_atom": 0, "magnetic_order": "none"}, "notes_on_the_results": {"notes": ["The remaining notes are on the crystal's structure and ground state.", "Learned potentials relaxed some other structures of this formula and put them higher, and DFT didn't calculate them, so one may still be lower."]}, "run_times": {"this_property": ["HSE06 single point (16 atoms, 24 k-points): 13 s on 16 vCPUs (AMD EPYC).", "HSE06 DFPT permittivity and Born charges with their ground state (16 atoms, 24 k-points, further k-points of its own for the field's response): 1.9 min on 16 vCPUs (AMD EPYC).", "Together these used 33 vCPU-minutes."]}}